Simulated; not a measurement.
{"formula": "CsAgSnCl6", "space_group": "P312", "property": "refractive index and optical absorption", "method": {"name": "r²SCAN+rVV10 by independent particles, moved to HSE06's gap, without excitons, local fields, phonons or spin–orbit coupling", "program": "dft", "known_error": "In our tests on 54 crystals with direct gaps over 1.2 eV, it missed the refractive index measured below the gap by 3% on average, while Abbe numbers were about a quarter too high, and absorption near the edge was often only half the measured."}, "notes": ["The onsets share the error of HSE06's gap. In our tests on 80 compounds of Cu or Ag, HSE06 missed the measured gap by 0.35 eV on average, and was usually too narrow.", "The remaining notes are on the crystal's structure and ground state.", "r²SCAN+rVV10 puts Cu's and Ag's filled d levels too high, so such a compound's gap is typically 1 to 2 eV too narrow, and can close."], "caution": "Some of these results are doubtful; see the notes after them.", "structure": {"cell": {"a": 6.766, "c": 7.59}, "sites": [["Cs", "1a", 0, 0, 0], ["Ag", "1d", "1/3", "2/3", 0.5], ["Sn", "1f", "2/3", "1/3", 0.5], ["Cl", "6l", 0.3798, 0.0313, 0.6882]], "relaxed_in": "r²SCAN+rVV10", "starting_structure": "a calculated one from the Alexandria database"}, "values": {"refractive_index_at_long_wavelengths": 1.68, "electronic_permittivity": 2.83, "refractive_index_at_589_nm": 1.71, "refractive_index_at_589_nm_by_polarisation": {"across c": 1.72, "along c": 1.7}, "birefringence_at_long_wavelengths": 0.014, "birefringence_at_589_nm": 0.017, "abbe_number": 34, "onset_of_direct_absorption_at_1_per_μm_eV": 3.55, "onset_above_band_gap_eV": 0.25, "onset_of_direct_absorption_at_10_per_μm_eV": 5.22, "direct_absorption_at_589_nm_per_μm": 0, "efficiency_of_an_ideal_solar_cell_0.5_μm_thick_by_direct_absorption_percent": 0.6}, "ground_state": {"method": "r²SCAN+rVV10", "program": "dft", "energy_above_hull_meV_per_atom": 63, "magnetic_order": "none"}, "notes_on_the_results": {"notes": ["Every transition is moved up by 1.05 eV, which makes the least direct gap 3.30 eV, as in HSE06. That is also its band gap.", "The transition across r²SCAN+rVV10's least direct gap, at Γ, is forbidden or nearly so: its Kane energy 2|p|²/m is under 0.01 eV. The first transition at that point whose mean Kane energy is 1 eV or more lies 2.02 eV higher.", "Some polarisation reaches 1 per μm at 3.54 eV, but from 3.66 to 4.46 eV none does, and only at 4.51 eV do they all. By axis, it is first reached at 3.54 eV across c and 4.51 eV along c. In between, the strongest absorption falls back to 0.00 per μm, at 3.83 eV.", "Up to 10 eV, the mean ε₂, smoothed by 0.1 eV, has 5 peaks, of which the lowest in energy and the most prominent are 0.45 at 4.6 eV, 1.2 at 5.6 eV, 6.7 at 7.8 eV and 5.0 at 9.6 eV.", "A weaker band lies below the main absorption, and the onset at 1 per μm may be either's."]}, "run_times": {"this_property": ["HSE06 single point with band energies (9 atoms, 48 k-points, bands at 5 k-points): 60 s on 16 vCPUs (Intel Xeon).", "r²SCAN+rVV10 single point with independent-particle optics (9 atoms, 4×4×4 k-mesh, 95 bands, k·p interpolation between the k-points): 57 s on 4 vCPUs (Intel Xeon).", "r²SCAN+rVV10 single point with independent-particle optics (9 atoms, 4×4×4 k-mesh, 1 k-point for the optics, 19 empty bands): 34 s on 4 vCPUs (Intel Xeon).", "Together these used 22 vCPU-minutes."]}}